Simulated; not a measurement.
{"formula": "BiSbTe3", "space_group": "R3m", "property": "point defect", "of": {"defect": "Sb on Bi's site"}, "method": {"name": "HSE06 supercell at one k-point, with the atoms held where r²SCAN+rVV10 left them after a search in PBEsol, and corrected for its size", "program": "VASP 6.6.1, with our DFT code for the band gap and the permittivities, and pydefect 0.10.1 for the correction", "known_error": "This sort of defect wasn't checked systematically, but donors' levels deeper than 0.1 eV were 0.3 eV from measured ones on average, and anion vacancies' 0.5 eV."}, "notes": ["An electron that might trap itself beside it wasn't sought. Only the nearest neighbours are listed, so longer bonds may be left out.", "The remaining notes are on the crystal's structure and ground state.", "Without spin–orbit coupling, the gap in r²SCAN+rVV10 of a compound of Pb, Bi or Po can be far wider than the real one, as it is in PbTe and Bi₂Te₃.", "With spin–orbit coupling a gap in r²SCAN+rVV10 is usually too narrow, so it needn't be nearer the real one than the gap without."], "caution": "Some of these results are doubtful; see the notes after them.", "values": {"host_band_gap_eV": 0.64, "stable_charges": [0], "transition_levels": []}, "structure": {"cell": {"a": 4.338, "c": 31.251}, "sites": [["Bi", "3a", 0, 0, 0], ["Sb", "3a", 0, 0, 0.2046], ["Te", "3a", 0, 0, 0.3893], ["Te", "3a", 0, 0, 0.6006], ["Te", "3a", 0, 0, 0.8181]], "relaxed_in": "r²SCAN+rVV10", "starting_structure": "a calculated one from the Materials Project"}, "ground_state": {"method": "r²SCAN+rVV10", "program": "our DFT code", "energy_above_hull_meV_per_atom": 2, "magnetic_order": "none"}, "notes_on_the_results": {"notes": ["Charges from +2 to −2 were calculated, in a supercell of 50 atoms whose images lie 11.5 Å apart. There, at one mean-value k-point, away from Γ, VASP relaxed 13 defect structures with PBEsol, and then, with r²SCAN+rVV10, the best at each charge that the defect held. A relaxation stops, often at its first step in the second functional, once it is predicted to gain under 4 meV more in the first or 8 meV in the second, and that gain is counted. One that runs out of steps may have up to 50 meV left. The size correction (after Kumagai and Oba) uses a static permittivity of 23 to 150 by axis, from our DFT code's perturbation theory with r²SCAN. That functional gives this crystal a direct gap of only 0.51 eV, so the permittivity is a rough one, from a coarse k-mesh that avoids the points of high symmetry.", "VASP then ran HSE06 on one of the defect's structures and on the perfect cell, with the atoms held. Those are the states that were stable in r²SCAN or might become so, and the hybrid hasn't tested any other charge. The valence-band top is the perfect cell's highest level, moved by r²SCAN's step from its k-point to the true top, and the gap of 0.6 eV is HSE06's by our DFT code. Spin–orbit coupling is left out, and may narrow that gap by up to about 1 eV.", "The defect is neutral at every Fermi level, with no level found in the gap. No positive state was found to be stable in the gap. No negative state was found to be stable in the gap.", "Counting from the valence-band top, the study from r²SCAN+rVV10's energies, in the same gap, has no level in the gap.", "At a charge of 0, it has 6 Te at 2.96 to 3.22 Å, where Bi had 6 Te at 3.05 to 3.25 Å."]}, "run_times": {"this_property": ["Our DFT code, r²SCAN single point, 2 runs (5 atoms): 9 s (64 k-points) and 10 s (338 k-points) on 4 vCPUs.", "Our DFT code, r²SCAN single point with band energies, 4 runs (5 atoms): from 8 s (144 k-points, bands at 14 k-points) to 15 s (144 k-points, bands at 88 k-points) on 4 vCPUs, summing to 39 s.", "Our DFT code, HSE06 single point with band energies (5 atoms, 100 k-points, bands at 9 k-points): 97 s on 16 vCPUs (AMD EPYC).", "Our DFT code, r²SCAN DFPT permittivity and Born charges with their ground state (5 atoms, 50 k-points): 2.5 min on 4 vCPUs (AMD EPYC).", "Our DFT code, r²SCAN DFPT Γ-point phonons with their ground state (5 atoms, 50 k-points): 6.8 min on 4 vCPUs (Intel Xeon 6975P-C).", "pydefect, finite-size charge corrections, 12 runs: 2 to 3 s each on 4 vCPUs (Intel Xeon), summing to 35 s.", "Its runs, timed or not, include those on the perfect crystal, and the semilocal search for the defect's structures."]}}